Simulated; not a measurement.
{"material": "amorphous Si₆₅Zn₃₅ oxide", "family": "optical oxide films and glasses", "design": {"base": "Si", "second": "Zn", "second_percent": 35, "third": null, "third_percent": 0, "fourth": null, "fourth_percent": 0}, "nominal_atomic_percent": {"O": 62.26, "Si": 24.53, "Zn": 13.21}, "method": "One cell of this glass, which learned potentials quenched from the melt and DFT then relaxed. One cell's values scatter about the glass's. Springs kept the hot anions from pairing. So fast a quench leaves more disorder than a real glass has, and the composition may really crystallise or unmix. VASP then calculated the cells in r²SCAN+rVV10 at one k-point, without spin. A cell counts as relaxed if no force is over 0.15 eV/Å. A learned potential proposes how the ions follow a strain or a field, and directions in which it slides are pinned. That can leave one cell's modulus a fifth too high. The moduli are Voigt's averages, an upper bound. Neighbours are counted within 1.32 times the cation's usual distance to its three nearest anions, and their means are over the cations. The mean bond length averages each kind of bond's median. The formation energy is from the elements' crystals and molecules, whose runs had their own cutoff and k-meshes, with no correction. The electrons' responses are plain r²SCAN's. The spectrum is of independent electrons on a finer mesh, with the empty bands raised by HSE06's shift. Tauc's line is fitted where α is 30,000 to 200,000 per cm, and no gap is given where it ends well below the cells' lowest transitions. The index is at 633 nm, from ε∞ in a finite field, with that spectrum's dispersion.", "check_against_measurements": {"summary": "Against measurements on dense films and bulk glasses of oxides and oxynitrides, this method's mean error, and its root-mean-square error in a change, were: density 1% low and 5% (45 cases); Young's modulus 18% low and 21% (29 cases); index 1% high and 3% (34 cases); dielectric constant κ 3% low and 37% (76 cases); Tauc gap 13% low and 23% (31 cases, and 1 with no value). Over amorphous materials of all sorts, they were 1% high and 2% for 50 bond lengths, and 1% high and 13% for 53 coordination numbers. No formation energy or thermal conductivity was compared.", "properties": {"density": {"bar": "met", "least_change_taken_as_resolved": "12%"}, "Young's modulus": {"bar": "missed, with an error in a change of 21% (23% among films), against a bar of 11% and 64% for predicting no change", "least_change_taken_as_resolved": "26%"}, "refractive index": {"bar": "missed, with an error in a change of 4.1% among films, against a bar of 3.5% and 19% for predicting no change", "least_change_taken_as_resolved": "7%"}, "dielectric constant κ": {"bar": "missed, with an error in a change of 37% (45% among films), against a bar of 15% and 90% for predicting no change", "least_change_taken_as_resolved": "57%"}, "Tauc gap": {"bar": "missed, with an error in a change of 23%, against a bar of 9% and 39% for predicting no change", "least_change_taken_as_resolved": "26%"}, "mean bond length": {"bar": "missed, with an error in a change of 2.7% among films, against a bar of 2% and 22% for predicting no change", "least_change_taken_as_resolved": "4%"}, "mean coordination number": {"bar": "missed, with an error in a change of 13% (15% among films), against a bar of 10% and 69% for predicting no change", "least_change_taken_as_resolved": "17%"}}}, "atoms_in_the_cell": {"O": 61, "Si": 24, "Zn": 13}, "density_g_per_cm3": 3.071, "youngs_modulus_gpa": 64.59, "mean_coordination": 3.973, "mean_bond_length_angstrom": 1.744, "formation_energy_ev_per_atom": -2.569, "static_dielectric_constant": 5.943, "refractive_index": 1.589, "tauc_gap_ev": 4.557, "bulk_modulus_gpa": 35.408, "shear_modulus_gpa": 27.003, "electronic_dielectric_constant": 2.484, "hse06_gap_between_levels_at_gamma_ev": 4.35, "failures": [], "structure_from_the_learned_potential": {"cubic_cell_side_angstrom": 11.155, "positions_angstrom": {"O": [[5.705, 10.224, 4.469], [5.662, 2.666, 6.914], [8.049, 4.041, 8.285], [0.577, 7.786, 9.008], [8.09, 11.057, 3.704], [2.308, 8.491, 1.336], [6.327, 3.348, 1.591], [7.125, 6.356, 9.266], [6.053, 5.281, 7.164], [1.064, 2.694, 5.552], [10.658, 7.046, 5.101], [8.571, 6.345, 7.06], [4.853, 8.295, 0.76], [6.871, 9.001, 9.385], [2.974, 7.74, 10.047], [10.139, 1.9, 3.791], [9.601, 2.207, 9.432], [4.021, 8.79, 5.803], [9.243, 7.816, 9.735], [0.247, 11.036, 1.946], [3.086, 1.051, 9.427], [1.984, 1.32, 3.408], [0.131, 8.068, 2.764], [2.685, 7.089, 7.552], [1.489, 8.762, 4.962], [5.852, 0.636, 2.423], [9.942, 4.273, 5.843], [6.183, 7.629, 4.873], [0.85, 6.34, 0.834], [6.758, 9.258, 2.282], [5.924, 6.663, 2.412], [2.365, 1.004, 0.85], [2.914, 0.773, 5.801], [0.973, 5.226, 7.109], [0.076, 4.449, 3.254], [3.553, 10.107, 10.7], [4.889, 10.499, 8.437], [5.049, 5.251, 4.362], [7.677, 5.578, 3.995], [7.366, 0.242, 8.397], [2.402, 5.163, 9.309], [7.606, 1.597, 0.688], [2.43, 5.649, 4.711], [9.059, 3.506, 2.071], [7.366, 7.581, 0.389], [4.355, 5.55, 11.127], [10.212, 9.717, 4.574], [0.392, 2.534, 1.632], [2.413, 9.699, 8.348], [3.33, 4.653, 2.495], [9.048, 1.14, 6.617], [10.297, 4.823, 9.366], [3.596, 4.583, 6.992], [3.464, 3.12, 4.627], [6.545, 9.402, 6.779], [2.953, 3.276, 10.896], [8.232, 4.05, 10.857], [4.872, 1.565, 0.173], [10.398, 10.15, 9.093], [4.792, 3.907, 9.104], [11.082, 8.729, 0.17]], "Si": [[7.462, 5.555, 7.895], [3.419, 8.633, 0.178], [7.941, 3.187, 1.004], [3.292, 1.696, 10.919], [2.328, 1.949, 4.888], [6.446, 10.095, 8.268], [5.07, 4.012, 7.491], [6.28, 6.261, 4.019], [3.568, 4.635, 4.119], [6.057, 1.675, 1.227], [6.638, 10.591, 3.209], [6.244, 7.977, 1.46], [10.476, 3.09, 2.759], [3.718, 4.508, 10.147], [10.559, 8.757, 9.785], [9.109, 3.692, 9.511], [0.765, 7.949, 1.306], [2.416, 5.429, 7.674], [7.651, 7.703, 9.955], [1.222, 1.135, 1.986], [5.591, 8.988, 5.516], [3.485, 10.659, 9.176], [11.143, 8.385, 4.384], [2.156, 8.133, 8.711]], "Zn": [[10.261, 2.391, 5.722], [7.294, 1.864, 7.212], [5.052, 4.95, 1.579], [10.239, 5.36, 7.44], [9.943, 11.129, 3.056], [2.611, 10.199, 5.479], [9.121, 5.906, 5.083], [8.962, 10.804, 5.497], [1.489, 4.966, 2.074], [0.55, 5.727, 10.204], [0.648, 4.661, 5.182], [9.353, 0.498, 8.71], [2.747, 7.37, 5.423]]}}, "structure_relaxed_by_dft": {"cubic_cell_side_angstrom": 11.057, "positions_angstrom": {"O": [[5.539, 10.064, 4.326], [5.598, 2.561, 6.853], [7.963, 3.978, 8.16], [0.55, 7.734, 8.93], [7.975, 10.941, 3.789], [2.216, 8.581, 1.255], [6.268, 3.321, 1.556], [7.009, 6.269, 9.127], [5.935, 5.183, 7.038], [1.085, 2.62, 5.526], [10.589, 6.927, 5.125], [8.413, 6.311, 6.9], [4.761, 8.271, 0.83], [6.626, 8.89, 9.205], [2.941, 7.701, 9.944], [10.043, 1.872, 3.79], [9.605, 2.281, 9.394], [4.089, 8.63, 5.874], [9.067, 7.862, 9.484], [0.224, 10.86, 2.004], [2.987, 1.09, 9.287], [2.016, 1.221, 3.414], [0.141, 8.01, 2.81], [2.652, 6.985, 7.479], [1.513, 8.654, 5.006], [5.804, 0.651, 2.375], [9.839, 4.197, 5.814], [6.287, 7.562, 4.862], [0.891, 6.324, 0.86], [6.785, 9.215, 2.203], [5.897, 6.64, 2.401], [2.348, 0.906, 0.837], [2.963, 0.736, 5.84], [0.922, 5.142, 7.074], [0.078, 4.404, 3.228], [3.623, 10.053, 10.478], [4.828, 10.525, 8.163], [5.001, 5.257, 4.362], [7.618, 5.42, 3.89], [7.324, 0.299, 8.463], [2.356, 5.106, 9.262], [7.544, 1.584, 0.606], [2.395, 5.568, 4.642], [9.012, 3.452, 2.005], [7.26, 7.519, 0.312], [4.335, 5.547, 11.016], [10.099, 9.594, 4.684], [0.427, 2.45, 1.644], [2.391, 9.619, 8.175], [3.345, 4.571, 2.46], [8.981, 1.076, 6.624], [10.138, 4.944, 9.28], [3.504, 4.457, 6.926], [3.489, 3.048, 4.591], [6.656, 9.518, 6.606], [2.916, 3.251, 10.869], [8.107, 4.081, 10.733], [4.826, 1.527, 0.098], [10.401, 10.14, 9.039], [4.734, 3.834, 9.037], [10.824, 8.588, 0.196]], "Si": [[7.344, 5.482, 7.75], [3.382, 8.634, 0.145], [7.874, 3.169, 0.956], [3.229, 1.663, 10.808], [2.363, 1.873, 4.884], [6.39, 10.101, 8.157], [4.982, 3.901, 7.416], [6.269, 6.197, 3.985], [3.562, 4.563, 4.084], [5.999, 1.662, 1.158], [6.566, 10.508, 3.166], [6.196, 7.94, 1.428], [10.402, 3.033, 2.737], [3.68, 4.465, 10.087], [10.424, 8.714, 9.682], [9.033, 3.742, 9.417], [0.718, 7.93, 1.323], [2.363, 5.335, 7.628], [7.499, 7.647, 9.775], [1.228, 1.038, 2.003], [5.614, 8.909, 5.456], [3.453, 10.629, 8.97], [0.002, 8.293, 4.438], [2.129, 8.064, 8.602]], "Zn": [[10.183, 2.311, 5.727], [7.292, 1.912, 7.212], [5.047, 4.937, 1.552], [10.124, 5.458, 7.322], [9.866, 11.004, 3.199], [2.638, 10.049, 5.609], [9.071, 5.775, 4.943], [8.683, 10.542, 5.614], [1.511, 4.948, 2.081], [0.537, 5.743, 10.133], [0.649, 4.565, 5.157], [9.339, 0.571, 8.669], [2.798, 7.253, 5.384]]}}, "run_times": ["melt and quench on the learned potential PET-MAD-S 1.6 (with VASP's single points, to correct its pressure), 6 runs (98 to 101 atoms): 3,765 to 8,318 s each on 4 vCPUs (AMD EPYC, Intel Xeon).", "r²SCAN+rVV10 relaxation in VASP, 6 runs (98 to 101 atoms): 689 to 4,106 s each on 16 vCPUs (AMD EPYC, Intel Xeon).", "r²SCAN response to a field in VASP, 4 runs (98 to 101 atoms): 1,002 to 2,077 s each on 16 vCPUs (AMD EPYC, Intel Xeon).", "r²SCAN+rVV10 force constants in VASP, 4 runs (98 to 101 atoms): 1,300 to 1,923 s each on 16 vCPUs (AMD EPYC).", "r²SCAN+rVV10 elastic constants in VASP, 6 runs (98 to 101 atoms): 1,594 to 3,095 s each on 16 vCPUs (AMD EPYC, Intel Xeon).", "HSE06 levels in VASP, 4 runs (98 to 101 atoms): 125 to 231 s each on 16 vCPUs (AMD EPYC, Intel Xeon).", "r²SCAN optical spectrum in VASP, 4 runs (98 to 101 atoms): 393 to 773 s each on 16 vCPUs (AMD EPYC, Intel Xeon).", "r²SCAN response to a field in VASP (again, by damped steps, as the Born charges had missed their sum rule), 2 runs (98 atoms): 1,152 to 1,429 s each on 16 vCPUs (Intel Xeon)."]}